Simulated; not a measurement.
{"formula": "GaIrS", "space_group": "Pmn2_1", "property": "elastic stiffness", "method": {"name": "r²SCAN, from the stresses under strains of about 1% with the atoms relaxed, at 0 K", "program": "dft", "known_error": "In our tests of r²SCAN on semiconductors and insulators without moments, the bulk modulus was typically 6% from the measured one (167 crystals), and the shear modulus 4%, mostly too high (57)."}, "notes": ["The constants are the independent ones, in Voigt's notation, with x along a and y in the plane of a and b.", "The first three moduli are a polycrystal's, as Hill's means of Reuss's and Voigt's bounds, and they give the sound speeds and the Debye temperature. The hydrostatic bulk modulus is a single crystal's, in the limit of zero pressure. The minimum conductivity is Cahill's estimate of what vibrations alone would carry in the same solid fully disordered, at high temperature, and isn't the crystal's.", "An elastically stable crystal can still have unstable vibrations.", "The values leave out spin–orbit coupling.", "The remaining notes are on the crystal's structure and ground state.", "With spin–orbit coupling a gap in r²SCAN is usually too narrow, so it needn't be nearer the real one than the gap without."], "structure": {"cell": {"a": 2.924, "b": 5.437, "c": 6.151}, "sites": [["Ga", "2a", 0, 0.0778, 0], ["Ir", "2a", 0, 0.2789, 0.3561], ["S", "2a", 0, 0.4225, 0.7376]], "relaxed_in": "r²SCAN", "starting_structure": "a calculated one from the Alexandria database"}, "values": {"bulk_modulus_GPa": 142, "shear_modulus_GPa": 89.8, "young_modulus_GPa": 223, "poisson_ratio": 0.24, "elastically_stable": true, "elastic_constants_GPa": {"C11": 252, "C12": 91.7, "C13": 45.3, "C22": 272, "C23": 104, "C33": 285, "C44": 119, "C55": 59.8, "C66": 96.0}, "density_g_per_cm3": 9.99, "hydrostatic_bulk_modulus_GPa": 141, "bulk_modulus_bounds_GPa": [141, 144], "shear_modulus_bounds_GPa": [86.9, 92.8], "universal_anisotropy_index": 0.36, "bulk_over_shear_modulus": 1.59, "young_moduli_along_x_y_z_GPa": [221, 211, 244], "linear_compressibilities_along_x_y_z_per_TPa": [2.89, 1.78, 2.4], "longitudinal_sound_speed_km_per_s": 5.12, "transverse_sound_speed_km_per_s": 3.0, "mean_sound_speed_km_per_s": 3.33, "debye_temperature_K": 391, "minimum_lattice_thermal_conductivity_W_per_m_K": 0.96}, "ground_state": {"method": "r²SCAN", "program": "dft", "energy_above_hull_meV_per_atom": 64, "magnetic_order": "none"}, "notes_on_the_results": {"notes": ["The remaining notes are on the crystal's structure and ground state.", "At its size, the gap in r²SCAN is typically 20 to 40% too narrow, by our tests, and can be under half the real one."]}, "run_times": {"this_property": ["r²SCAN relaxation in a fixed cell for the elastic constants, 6 runs (6 atoms, 540 k-points, 5 steps): 12 to 21 s each on 16 vCPUs (AMD EPYC), summing to 1.8 min."]}}